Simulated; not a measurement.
{"formula": "RbK2LiPb4", "space_group": "Cmcm", "property": "orbital make-up of the electronic states", "method": {"name": "r²SCAN, with Löwdin's projections of the states", "program": "our DFT code", "known_error": "In our tests on 61 crystals, our DFT code and VASP agreed within 0.05 eV on a centre and 1 point on a share nine times in ten, but another choice of orbitals often changes a share by 10 to 60% of itself, and typically moves a centre by 0.1 eV, or by 0.3 for an early metal's d and 0.7 for a metal's p."}, "notes": ["Our DFT code projects the states on free atoms' orbitals, made orthogonal by Löwdin's method, and our own script averages over energy, so counts and shares are approximate.", "A shell's centre is the mean energy of the middle 80% of its filled states, over all its element's atoms, and its marks are the means around their 10% and 90% points. Its count includes its share of the bonds, so a formally empty shell has one too.", "Energies are from the valence-band top, and states are counted down to −17 eV. A shell may have gaps between its marks, so its centre is a mean and needn't be a level. Weight in a distant band can pull a mark far out, and the centre too.", "The shares of the highest filled and the lowest empty state are means over any states that are degenerate with them. Those within 0.3 eV can differ, since a flatter band nearby can outweigh that state.", "The rest of the states lies in shells that aren't named, such as most elements' outer s, or in no orbital, as between the atoms. At the lowest empty state it is so large that the named shells are a poor description. Most metals' empty p shells aren't projected on, so their neighbours' counts and shares take in part of that weight.", "These states are calculated without spin–orbit coupling, which would split Pb 6p and Rb 4p.", "The remaining notes are on the crystal's structure and ground state.", "Without spin–orbit coupling, the gap in r²SCAN of a compound of Pb, Bi or Po can be far wider than the real one, as it is in PbTe and Bi₂Te₃."], "values": {"filled_shells": {"Rb 4p": {"electrons_per_atom": 6.0, "centre_eV": -12.98, "lower_mark_eV": -13.0, "upper_mark_eV": -12.9}, "K 3p": {"electrons_per_atom": 6.0, "centre_eV": -15.74, "lower_mark_eV": -15.8, "upper_mark_eV": -15.7}, "Pb 6s": {"electrons_per_atom": 1.7, "centre_eV": -8.24, "lower_mark_eV": -10.7, "upper_mark_eV": -5.7}, "Pb 6p": {"electrons_per_atom": 2.9, "centre_eV": -1.7, "lower_mark_eV": -5.5, "upper_mark_eV": -0.8}}, "shares_within_0.3_eV_of_the_valence_band_top_percent": {"Pb 6p": 89, "Pb 6s": 5, "the rest": 6}, "shares_within_0.3_eV_of_the_conduction_band_bottom_percent": {"Pb 6p": 61, "Pb 6s": 9, "the rest": 30}, "shares_of_the_highest_filled_state_percent": {"Pb 6p": 90, "Pb 6s": 5, "the rest": 6}, "shares_of_the_lowest_empty_state_percent": {"Pb 6p": 36, "Pb 6s": 19, "the rest": 45}}, "structure": {"cell": {"a": 7.062, "b": 16.041, "c": 10.547}, "sites": [["Rb", "4c", 0, 0.2217, 0.25], ["K", "8f", 0, 0.3873, 0.5402], ["Li", "4a", 0, 0, 0], ["Pb", "8f", 0, 0.1701, 0.6056], ["Pb", "8g", 0.2263, 0.9663, 0.25]], "relaxed_in": "r²SCAN", "starting_structure": "a calculated one, made by putting other elements into a structure from the Materials Project or the Crystallography Open Database and relaxing it with the learned potential PET-OMat"}, "ground_state": {"method": "r²SCAN", "program": "our DFT code", "energy_above_hull_meV_per_atom": 0, "magnetic_order": "none"}, "notes_on_the_results": {"notes": ["The highest energy at which Rb 4p holds most of the states is −12.91 eV, and the next band begins 2.05 eV above that. The highest energy at which K 3p holds most of the states is −15.66 eV, and the next band begins 2.60 eV above that."]}, "run_times": {"this_property": ["Our DFT code, r²SCAN single point with density of states (16 atoms, 75 k-points, 486-point k-mesh for the density of states): 42 s on 16 vCPUs (AMD EPYC)."]}}